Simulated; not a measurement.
{"series": "insertion in a surface bond, as the face changes (reaction: GeCl₂(g) + Cl* → GeCl₃*; crystal: Ge; cover of the other sites: Cl; at a surface Ge atom)", "what_changes": "the face", "about": "These values are gathered from the members' own records, and the series may have further members that aren't given here. A pair of members is compared in the methods that have both. The methods disagree on it if two put it in opposite orders, each by more than any stated margin, and it's otherwise too close to tell if one is within that margin. Signs are counted likewise. A percentage is null where the mean size is within the margin. Agreement between methods doesn't show that they're right.", "quantities": [{"quantity": "the barrier from the lowest earlier minimum on the surface to the saddle, in eV", "methods_and_checks": ["Plane-wave PAW DFT on slabs in the DFT code, with no zero-point terms. A learned potential proposed the structures, r²SCAN+rVV10 converged them, and any other method is a single point on those. This sort of step hasn't been checked against measurements. Where 17 of our saddles' energies from the gas were set against experiments, mostly for small molecules on silicon and metals, r²SCAN+rVV10 was off by 0.38 eV on average (70% of their mean size), and too low in 16. On the same structures the error was 0.30 eV (55%) in rev-vdW-DF2, 0.28 eV (51%) in RPBE. RPBE has no dispersion term, so can put a state that dispersion binds, as it does a large adsorbed molecule, far too high. The methods' agreement is therefore also counted without it. A value “on a cluster” is a hybrid's on the slab, corrected to the named method on a cluster that is cut from it, and so isn't independent of that hybrid's."], "members": [{"member": "(001)-2×1", "r²SCAN+rVV10": 0.46, "CCSD(T) on a cluster": 0.7, "HSE06-D3(BJ)": 0.54, "rev-vdW-DF2": 0.53, "RPBE": 0.97, "ωB97M-V": 0.74}, {"member": "(110)", "r²SCAN+rVV10": 1.09, "CCSD(T) on a cluster": 1.29, "HSE06-D3(BJ)": 1.16, "rev-vdW-DF2": 1.11, "RPBE": 1.7, "ωB97M-V": 1.34}, {"member": "(111)", "r²SCAN+rVV10": 0.88, "CCSD(T) on a cluster": 1.19, "HSE06-D3(BJ)": 0.97, "rev-vdW-DF2": 0.92, "RPBE": 1.48, "ωB97M-V on a cluster": 1.21}], "agreement": {"margin": 0.03, "all methods but CCSD(T) on a cluster and RPBE and ωB97M-V on a cluster": {"on_each_member's_sign": {"agree": 3, "disagree": 0}, "on_each_pair's_order": {"agree": 3, "disagree": 0}}, "all methods": {"on_each_member's_sign": {"agree": 3, "disagree": 0}, "on_each_pair's_order": {"agree": 3, "disagree": 0}}, "HSE06-D3(BJ) against r²SCAN+rVV10": {"on_each_member's_sign": {"agree": 3, "disagree": 0}, "on_each_pair's_order": {"agree": 3, "disagree": 0}, "mean_difference": 0.08, "mean_absolute_difference_as_percent_of_the_mean_size": 9.9, "mean_absolute_difference_in_changes_between_members_as_percent_of_their_mean_size": 3.2}, "rev-vdW-DF2 against r²SCAN+rVV10": {"on_each_member's_sign": {"agree": 3, "disagree": 0}, "on_each_pair's_order": {"agree": 3, "disagree": 0}, "mean_difference": 0.0433, "mean_absolute_difference_as_percent_of_the_mean_size": 5.3, "mean_absolute_difference_in_changes_between_members_as_percent_of_their_mean_size": 7.9}, "ωB97M-V against r²SCAN+rVV10": {"on_each_member's_sign": {"agree": 2, "disagree": 0}, "on_each_pair's_order": {"agree": 1, "disagree": 0}, "mean_difference": 0.265, "mean_absolute_difference_as_percent_of_the_mean_size": 34.2, "mean_absolute_difference_in_changes_between_members_as_percent_of_their_mean_size": 4.8}, "CCSD(T) on a cluster against r²SCAN+rVV10": {"on_each_member's_sign": {"agree": 3, "disagree": 0}, "on_each_pair's_order": {"agree": 3, "disagree": 0}, "mean_difference": 0.25, "mean_absolute_difference_as_percent_of_the_mean_size": 30.9, "mean_absolute_difference_in_changes_between_members_as_percent_of_their_mean_size": 17.5}, "RPBE against r²SCAN+rVV10": {"on_each_member's_sign": {"agree": 3, "disagree": 0}, "on_each_pair's_order": {"agree": 3, "disagree": 0}, "mean_difference": 0.573, "mean_absolute_difference_as_percent_of_the_mean_size": 70.8, "mean_absolute_difference_in_changes_between_members_as_percent_of_their_mean_size": 15.9}}}, {"quantity": "the largest rise on the whole way from the reactants to the products, any desorption included, in eV", "methods_and_checks": ["Plane-wave PAW DFT on slabs in the DFT code, with no zero-point terms. A learned potential proposed the structures, r²SCAN+rVV10 converged them, and any other method is a single point on those. This sort of step hasn't been checked against measurements. Where 17 of our saddles' energies from the gas were set against experiments, mostly for small molecules on silicon and metals, r²SCAN+rVV10 was off by 0.38 eV on average (70% of their mean size), and too low in 16. On the same structures the error was 0.30 eV (55%) in rev-vdW-DF2, 0.28 eV (51%) in RPBE. RPBE has no dispersion term, so can put a state that dispersion binds, as it does a large adsorbed molecule, far too high. The methods' agreement is therefore also counted without it. A value “on a cluster” is a hybrid's on the slab, corrected to the named method on a cluster that is cut from it, and so isn't independent of that hybrid's."], "members": [{"member": "(001)-2×1", "r²SCAN+rVV10": 0.46, "CCSD(T) on a cluster": 0.7, "HSE06-D3(BJ)": 0.54, "rev-vdW-DF2": 0.53, "RPBE": 1.13, "ωB97M-V": 0.74}, {"member": "(110)", "r²SCAN+rVV10": 1.09, "CCSD(T) on a cluster": 1.29, "HSE06-D3(BJ)": 1.16, "rev-vdW-DF2": 1.15, "RPBE": 1.98, "ωB97M-V": 1.34}, {"member": "(111)", "r²SCAN+rVV10": 0.88, "CCSD(T) on a cluster": 1.19, "HSE06-D3(BJ)": 0.97, "rev-vdW-DF2": 0.92, "RPBE": 1.63, "ωB97M-V on a cluster": 1.21}], "agreement": {"margin": 0.03, "all methods but CCSD(T) on a cluster and RPBE and ωB97M-V on a cluster": {"on_each_member's_sign": {"agree": 3, "disagree": 0}, "on_each_pair's_order": {"agree": 3, "disagree": 0}}, "all methods": {"on_each_member's_sign": {"agree": 3, "disagree": 0}, "on_each_pair's_order": {"agree": 3, "disagree": 0}}, "HSE06-D3(BJ) against r²SCAN+rVV10": {"on_each_member's_sign": {"agree": 3, "disagree": 0}, "on_each_pair's_order": {"agree": 3, "disagree": 0}, "mean_difference": 0.08, "mean_absolute_difference_as_percent_of_the_mean_size": 9.9, "mean_absolute_difference_in_changes_between_members_as_percent_of_their_mean_size": 3.2}, "rev-vdW-DF2 against r²SCAN+rVV10": {"on_each_member's_sign": {"agree": 3, "disagree": 0}, "on_each_pair's_order": {"agree": 3, "disagree": 0}, "mean_difference": 0.0567, "mean_absolute_difference_as_percent_of_the_mean_size": 7.0, "mean_absolute_difference_in_changes_between_members_as_percent_of_their_mean_size": 4.8}, "ωB97M-V against r²SCAN+rVV10": {"on_each_member's_sign": {"agree": 2, "disagree": 0}, "on_each_pair's_order": {"agree": 1, "disagree": 0}, "mean_difference": 0.265, "mean_absolute_difference_as_percent_of_the_mean_size": 34.2, "mean_absolute_difference_in_changes_between_members_as_percent_of_their_mean_size": 4.8}, "CCSD(T) on a cluster against r²SCAN+rVV10": {"on_each_member's_sign": {"agree": 3, "disagree": 0}, "on_each_pair's_order": {"agree": 3, "disagree": 0}, "mean_difference": 0.25, "mean_absolute_difference_as_percent_of_the_mean_size": 30.9, "mean_absolute_difference_in_changes_between_members_as_percent_of_their_mean_size": 17.5}, "RPBE against r²SCAN+rVV10": {"on_each_member's_sign": {"agree": 3, "disagree": 0}, "on_each_pair's_order": {"agree": 3, "disagree": 0}, "mean_difference": 0.77, "mean_absolute_difference_as_percent_of_the_mean_size": 95.1, "mean_absolute_difference_in_changes_between_members_as_percent_of_their_mean_size": 34.9}}}, {"quantity": "the saddle's energy from the gas, in eV", "methods_and_checks": ["Plane-wave PAW DFT on slabs in the DFT code, with no zero-point terms. A learned potential proposed the structures, r²SCAN+rVV10 converged them, and any other method is a single point on those. This sort of step hasn't been checked against measurements. Where 17 of our saddles' energies from the gas were set against experiments, mostly for small molecules on silicon and metals, r²SCAN+rVV10 was off by 0.38 eV on average (70% of their mean size), and too low in 16. On the same structures the error was 0.30 eV (55%) in rev-vdW-DF2, 0.28 eV (51%) in RPBE. RPBE has no dispersion term, so can put a state that dispersion binds, as it does a large adsorbed molecule, far too high. The methods' agreement is therefore also counted without it. A value “on a cluster” is a hybrid's on the slab, corrected to the named method on a cluster that is cut from it, and so isn't independent of that hybrid's."], "members": [{"member": "(001)-2×1", "r²SCAN+rVV10": 0.12, "CCSD(T) on a cluster": 0.37, "HSE06-D3(BJ)": 0.11, "rev-vdW-DF2": 0.24, "RPBE": 1.13, "ωB97M-V": 0.39}, {"member": "(110)", "r²SCAN+rVV10": 0.64, "CCSD(T) on a cluster": 0.85, "HSE06-D3(BJ)": 0.67, "rev-vdW-DF2": 0.62, "RPBE": 1.84, "ωB97M-V": 0.88}, {"member": "(111)", "r²SCAN+rVV10": 0.57, "CCSD(T) on a cluster": 0.82, "HSE06-D3(BJ)": 0.57, "rev-vdW-DF2": 0.65, "RPBE": 1.63, "ωB97M-V on a cluster": 0.83}], "agreement": {"margin": 0.03, "all methods but CCSD(T) on a cluster and RPBE and ωB97M-V on a cluster": {"on_each_member's_sign": {"agree": 3, "disagree": 0}, "on_each_pair's_order": {"agree": 2, "disagree": 0, "too_close_to_tell": 1}}, "all methods": {"on_each_member's_sign": {"agree": 3, "disagree": 0}, "on_each_pair's_order": {"agree": 2, "disagree": 0, "too_close_to_tell": 1}}, "HSE06-D3(BJ) against r²SCAN+rVV10": {"on_each_member's_sign": {"agree": 3, "disagree": 0}, "on_each_pair's_order": {"agree": 3, "disagree": 0}, "mean_difference": 0.00667, "mean_absolute_difference_as_percent_of_the_mean_size": 3.0, "mean_absolute_difference_in_changes_between_members_as_percent_of_their_mean_size": 7.7}, "rev-vdW-DF2 against r²SCAN+rVV10": {"on_each_member's_sign": {"agree": 3, "disagree": 0}, "on_each_pair's_order": {"agree": 2, "disagree": 0, "too_close_to_tell": 1}, "mean_difference": 0.06, "mean_absolute_difference_as_percent_of_the_mean_size": 16.5, "mean_absolute_difference_in_changes_between_members_as_percent_of_their_mean_size": 26.9}, "ωB97M-V against r²SCAN+rVV10": {"on_each_member's_sign": {"agree": 2, "disagree": 0}, "on_each_pair's_order": {"agree": 1, "disagree": 0}, "mean_difference": 0.255, "mean_absolute_difference_as_percent_of_the_mean_size": 67.1, "mean_absolute_difference_in_changes_between_members_as_percent_of_their_mean_size": 5.8}, "CCSD(T) on a cluster against r²SCAN+rVV10": {"on_each_member's_sign": {"agree": 3, "disagree": 0}, "on_each_pair's_order": {"agree": 2, "disagree": 0, "too_close_to_tell": 1}, "mean_difference": 0.237, "mean_absolute_difference_as_percent_of_the_mean_size": 53.4, "mean_absolute_difference_in_changes_between_members_as_percent_of_their_mean_size": 7.7}, "RPBE against r²SCAN+rVV10": {"on_each_member's_sign": {"agree": 3, "disagree": 0}, "on_each_pair's_order": {"agree": 3, "disagree": 0}, "mean_difference": 1.09, "mean_absolute_difference_as_percent_of_the_mean_size": 245.9, "mean_absolute_difference_in_changes_between_members_as_percent_of_their_mean_size": 36.5}}}, {"quantity": "the adsorption energy, in eV", "methods_and_checks": ["Plane-wave PAW DFT on slabs in the DFT code, with no zero-point terms. A learned potential proposed the structures, r²SCAN+rVV10 converged them, and any other method is a single point on those. This sort of step hasn't been checked against measurements. Where 17 of our saddles' energies from the gas were set against experiments, mostly for small molecules on silicon and metals, r²SCAN+rVV10 was off by 0.38 eV on average (70% of their mean size), and too low in 16. On the same structures the error was 0.30 eV (55%) in rev-vdW-DF2, 0.28 eV (51%) in RPBE. RPBE has no dispersion term, so can put a state that dispersion binds, as it does a large adsorbed molecule, far too high. The methods' agreement is therefore also counted without it. A value “on a cluster” is a hybrid's on the slab, corrected to the named method on a cluster that is cut from it, and so isn't independent of that hybrid's."], "members": [{"member": "(001)-2×1", "r²SCAN+rVV10": -0.34, "CCSD(T) on a cluster": -0.33, "HSE06-D3(BJ)": -0.44, "rev-vdW-DF2": -0.29, "RPBE": 0.16, "ωB97M-V": -0.35}, {"member": "(110)", "r²SCAN+rVV10": -0.46, "CCSD(T) on a cluster": -0.44, "HSE06-D3(BJ)": -0.49, "rev-vdW-DF2": -0.49, "RPBE": 0.14, "ωB97M-V": -0.46}, {"member": "(111)", "r²SCAN+rVV10": -0.31, "CCSD(T) on a cluster": -0.37, "HSE06-D3(BJ)": -0.4, "rev-vdW-DF2": -0.27, "RPBE": 0.16, "ωB97M-V on a cluster": -0.38}], "agreement": {"margin": 0.03, "all methods but CCSD(T) on a cluster and RPBE and ωB97M-V on a cluster": {"on_each_member's_sign": {"agree": 3, "disagree": 0}, "on_each_pair's_order": {"agree": 2, "disagree": 0, "too_close_to_tell": 1}}, "all methods": {"on_each_member's_sign": {"agree": 0, "disagree": 3}, "on_each_pair's_order": {"agree": 0, "disagree": 1, "too_close_to_tell": 2}}, "HSE06-D3(BJ) against r²SCAN+rVV10": {"on_each_member's_sign": {"agree": 3, "disagree": 0}, "on_each_pair's_order": {"agree": 2, "disagree": 0, "too_close_to_tell": 1}, "mean_difference": -0.0733, "mean_absolute_difference_as_percent_of_the_mean_size": 19.8, "mean_absolute_difference_in_changes_between_members_as_percent_of_their_mean_size": 46.7}, "rev-vdW-DF2 against r²SCAN+rVV10": {"on_each_member's_sign": {"agree": 3, "disagree": 0}, "on_each_pair's_order": {"agree": 2, "disagree": 0, "too_close_to_tell": 1}, "mean_difference": 0.02, "mean_absolute_difference_as_percent_of_the_mean_size": 10.8, "mean_absolute_difference_in_changes_between_members_as_percent_of_their_mean_size": 53.3}, "ωB97M-V against r²SCAN+rVV10": {"on_each_member's_sign": {"agree": 2, "disagree": 0}, "on_each_pair's_order": {"agree": 1, "disagree": 0}, "mean_difference": -0.005, "mean_absolute_difference_as_percent_of_the_mean_size": 1.2, "mean_absolute_difference_in_changes_between_members_as_percent_of_their_mean_size": 8.3}, "CCSD(T) on a cluster against r²SCAN+rVV10": {"on_each_member's_sign": {"agree": 3, "disagree": 0}, "on_each_pair's_order": {"agree": 2, "disagree": 0, "too_close_to_tell": 1}, "mean_difference": -0.01, "mean_absolute_difference_as_percent_of_the_mean_size": 8.1, "mean_absolute_difference_in_changes_between_members_as_percent_of_their_mean_size": 53.3}, "RPBE against r²SCAN+rVV10": {"on_each_member's_sign": {"agree": 0, "disagree": 3}, "on_each_pair's_order": {"agree": 0, "disagree": 0, "too_close_to_tell": 3}, "mean_difference": 0.523, "mean_absolute_difference_as_percent_of_the_mean_size": 141.4, "mean_absolute_difference_in_changes_between_members_as_percent_of_their_mean_size": 86.7}}}, {"quantity": "the reaction energy, in eV", "methods_and_checks": ["Plane-wave PAW DFT on slabs in the DFT code, with no zero-point terms. A learned potential proposed the structures, r²SCAN+rVV10 converged them, and any other method is a single point on those. This sort of step hasn't been checked against measurements. Where 17 of our saddles' energies from the gas were set against experiments, mostly for small molecules on silicon and metals, r²SCAN+rVV10 was off by 0.38 eV on average (70% of their mean size), and too low in 16. On the same structures the error was 0.30 eV (55%) in rev-vdW-DF2, 0.28 eV (51%) in RPBE. RPBE has no dispersion term, so can put a state that dispersion binds, as it does a large adsorbed molecule, far too high. The methods' agreement is therefore also counted without it. A value “on a cluster” is a hybrid's on the slab, corrected to the named method on a cluster that is cut from it, and so isn't independent of that hybrid's."], "members": [{"member": "(001)-2×1", "r²SCAN+rVV10": -0.89, "CCSD(T) on a cluster": -0.92, "HSE06-D3(BJ)": -0.98, "rev-vdW-DF2": -0.48, "RPBE": 0.51, "ωB97M-V": -0.81}, {"member": "(110)", "r²SCAN+rVV10": 0.52, "CCSD(T) on a cluster": 0.57, "HSE06-D3(BJ)": 0.5, "rev-vdW-DF2": 0.66, "RPBE": 1.98, "ωB97M-V": 0.65}, {"member": "(111)", "r²SCAN+rVV10": -0.3, "CCSD(T) on a cluster": -0.25, "HSE06-D3(BJ)": -0.38, "rev-vdW-DF2": 0.02, "RPBE": 0.98, "ωB97M-V on a cluster": -0.14}], "agreement": {"margin": 0.03, "all methods but CCSD(T) on a cluster and RPBE and ωB97M-V on a cluster": {"on_each_member's_sign": {"agree": 2, "disagree": 0, "too_close_to_tell": 1}, "on_each_pair's_order": {"agree": 3, "disagree": 0}}, "all methods": {"on_each_member's_sign": {"agree": 1, "disagree": 2}, "on_each_pair's_order": {"agree": 3, "disagree": 0}}, "HSE06-D3(BJ) against r²SCAN+rVV10": {"on_each_member's_sign": {"agree": 3, "disagree": 0}, "on_each_pair's_order": {"agree": 3, "disagree": 0}, "mean_difference": -0.0633, "mean_absolute_difference_as_percent_of_the_mean_size": 11.1, "mean_absolute_difference_in_changes_between_members_as_percent_of_their_mean_size": 5.0}, "rev-vdW-DF2 against r²SCAN+rVV10": {"on_each_member's_sign": {"agree": 2, "disagree": 0, "too_close_to_tell": 1}, "on_each_pair's_order": {"agree": 3, "disagree": 0}, "mean_difference": 0.29, "mean_absolute_difference_as_percent_of_the_mean_size": 50.9, "mean_absolute_difference_in_changes_between_members_as_percent_of_their_mean_size": 19.1}, "ωB97M-V against r²SCAN+rVV10": {"on_each_member's_sign": {"agree": 2, "disagree": 0}, "on_each_pair's_order": {"agree": 1, "disagree": 0}, "mean_difference": 0.105, "mean_absolute_difference_as_percent_of_the_mean_size": 14.9, "mean_absolute_difference_in_changes_between_members_as_percent_of_their_mean_size": 3.5}, "CCSD(T) on a cluster against r²SCAN+rVV10": {"on_each_member's_sign": {"agree": 3, "disagree": 0}, "on_each_pair's_order": {"agree": 3, "disagree": 0}, "mean_difference": 0.0233, "mean_absolute_difference_as_percent_of_the_mean_size": 7.6, "mean_absolute_difference_in_changes_between_members_as_percent_of_their_mean_size": 5.7}, "RPBE against r²SCAN+rVV10": {"on_each_member's_sign": {"agree": 1, "disagree": 2}, "on_each_pair's_order": {"agree": 3, "disagree": 0}, "mean_difference": 1.38, "mean_absolute_difference_as_percent_of_the_mean_size": 242.1, "mean_absolute_difference_in_changes_between_members_as_percent_of_their_mean_size": 12.8}}}]}